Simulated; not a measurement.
{"formula": "SrCaMg2", "space_group": "Fm-3m", "property": "relaxed structure and formation energy", "method": {"name": "r²SCAN", "program": "dft", "known_error": "On alloys and other crystals with few anions or none in our tests, it missed measured formation enthalpies by 0.05 eV per atom and volumes by 1.5% on average. Its competing phases and elements may have used any of our builds. Put on one zero, their energies agreed within 0.13 meV per atom in nine of ten, but about one magnetic run in fifty ended in another state."}, "notes": ["A learned potential took the relaxation's first steps, and DFT finished it. No distortion of lower symmetry was looked for, except any that an order of spins or orbitals brings, so the crystal may be unstable against one.", "The hull is built from a list of measured and predicted phases of these elements, in the same method. Most of those were relaxed by a learned potential and then loosely by DFT, which in a few left the potential's cell as it was.", "The states at the Fermi level are averaged over about 0.1 eV.", "The formation energy is relative to fcc Sr (ferromagnetic in r²SCAN, unlike the real metal; the moments lower that metal by about 8 meV per Sr atom), fcc Ca and hcp Mg."], "caution": "Some of these results are doubtful; see the notes after them.", "structure": {"cell": {"a": 8.172}, "sites": [["Sr", "4a", 0, 0, 0], ["Ca", "4b", 0.5, 0.5, 0.5], ["Mg", "8c", 0.25, 0.25, 0.25]], "relaxed_in": "r²SCAN", "before_relaxation": {"source": "a calculated one from the Alexandria database", "space_group": "Fm-3m", "cell": {"a": 8.156}, "sites": [["Sr", "4a", 0, 0, 0], ["Ca", "4b", 0.5, 0.5, 0.5], ["Mg", "8c", 0.25, 0.25, 0.25]]}}, "values": {"formation_energy_eV_per_atom": -0.055, "energy_above_hull_meV_per_atom": 43, "cohesive_energy_eV_per_atom": 1.88, "band_gap_eV": 0.0, "states_at_fermi_level_per_eV_per_atom": 0.89, "unenhanced_sommerfeld_coefficient_mJ_per_K2_per_mol_of_atoms": 2.09, "density_g_per_cm3": 2.15, "volume_Å3_per_atom": 34.11, "magnetic_order": "none", "dimensions_of_bonding": 3, "is_polar": false, "nearest_neighbours_Å": {"Ca–Mg": 3.54, "Sr–Mg": 3.54}, "neighbours": {"Sr": "8 Mg at 3.54 Å and 6 Ca at 4.09 Å", "Ca": "8 Mg at 3.54 Å and 6 Sr at 4.09 Å", "Mg": "4 Ca at 3.54 Å and 4 Sr at 3.54 Å"}, "lowest_mixture_of_other_formulas": [{"formula": "CaMg2", "space_group": "P6_3/mmc", "share_of_atoms": 0.75, "formation_energy_eV_per_atom": -0.131, "structure_is_from": "the Materials Project"}, {"formula": "Sr", "share_of_atoms": 0.25}], "energy_above_that_mixture_meV_per_atom": 43}, "notes_on_the_results": {"notes": ["Another structure of this formula, one from Alexandria in space group P4/mmm, lies 3 meV per atom below the crystal, which counts as a tie, and has nearly the same volume.", "No lower state came from starting with parallel or opposed spins. The first, coarse run had moments, which died in the relaxation."]}, "run_times": {"relaxation_and_ground_state": ["The learned potential PET-MAD, first guess at the structure, which DFT may not use (4 atoms): 12 s on 4 vCPUs (AMD EPYC).", "r²SCAN single point, 7 runs: from 8 s (4 atoms, 6×6×6 k-mesh, light settings) to 19 s (8 atoms, 108 k-points, spin-polarised, light settings) on 4 vCPUs (Intel Xeon), summing to 84 s.", "r²SCAN relaxation, 3 runs (4 atoms): from 16 s (12×12×12 k-mesh, 2 steps) to 25 s (7×7×7 k-mesh, spin-polarised, 4 steps) on 4 vCPUs (Intel Xeon), summing to 62 s.", "r²SCAN single point with band energies (4 atoms, 7×7×7 k-mesh, bands at 72 k-points): 11 s on 4 vCPUs (Intel Xeon).", "Together these used 11 vCPU-minutes."]}}